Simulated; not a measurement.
{"formula": "La2ZrIr3Ge4", "space_group": "P-4m2", "property": "orbital make-up of the electronic states", "method": {"name": "r²SCAN, with Löwdin's projections of the states", "program": "our DFT code", "known_error": "In our tests on 61 crystals, our DFT code and VASP agreed within 0.05 eV on a centre and 1 point on a share nine times in ten, but another choice of orbitals often changes a share by 10 to 60% of itself, and typically moves a centre by 0.1 eV, or by 0.3 for an early metal's d and 0.7 for a metal's p."}, "notes": ["Our DFT code projects the states on free atoms' orbitals, made orthogonal by Löwdin's method, and our own script averages over energy, so counts and shares are approximate.", "A shell's centre is the mean energy of the middle 80% of its filled states, over all its element's atoms, and its marks are the means around their 10% and 90% points. Its count includes its share of the bonds, so a formally empty shell has one too.", "Energies are from the Fermi level, and states are counted down to −12 eV, or −17 for La 5d, Zr 4d, Ge 4s and Ge 4p. A shell may have gaps between its marks, so its centre is a mean and needn't be a level. Weight in a distant band can pull a mark far out, and the centre too.", "Densities of states are of both spins, and are converged to about 5%, except beside narrow peaks and in dips. Those at the Fermi level are averaged over about 0.1 eV, so beside a steep edge they take in its tail.", "The rest of the states lies in shells that aren't named, such as most elements' outer s, or in no orbital, as between the atoms. Most metals' empty p shells aren't projected on, so their neighbours' counts and shares take in part of that weight.", "The d shell of La is wide enough to take in part of the neighbours' states, so its weight in the filled states and at the Fermi level can be too high.", "The f shell of La is empty in the free atom, so its count is mixed in from other states, and its weight in the filled states and at the Fermi level depends much on the projection.", "These states are calculated without spin–orbit coupling, which would split Ir 5d."], "structure": {"cell": {"a": 4.27, "c": 10.886}, "sites": [["La", "2g", 0, 0.5, 0.2655], ["Zr", "1a", 0, 0, 0], ["Ir", "1b", 0.5, 0.5, 0], ["Ir", "2g", 0, 0.5, 0.6177], ["Ge", "1c", 0.5, 0.5, 0.5], ["Ge", "1d", 0, 0, 0.5], ["Ge", "2g", 0, 0.5, 0.8463]], "relaxed_in": "r²SCAN", "starting_structure": "a calculated one from the Alexandria database"}, "values": {"filled_shells": {"La 5d": {"electrons_per_atom": 2.1, "centre_eV": -2.72, "lower_mark_eV": -8.0, "upper_mark_eV": -0.4}, "La 4f": {"electrons_per_atom": 0.2, "centre_eV": -1.66, "lower_mark_eV": -4.9, "upper_mark_eV": -0.2}, "Zr 4d": {"electrons_per_atom": 3.0, "centre_eV": -2.21, "lower_mark_eV": -6.2, "upper_mark_eV": -0.4}, "Ir 5d": {"electrons_per_atom": 8.1, "centre_eV": -2.79, "lower_mark_eV": -4.9, "upper_mark_eV": -1.0}, "Ge 4s": {"electrons_per_atom": 1.4, "centre_eV": -9.05, "lower_mark_eV": -10.8, "upper_mark_eV": -4.6}, "Ge 4p": {"electrons_per_atom": 2.8, "centre_eV": -3.36, "lower_mark_eV": -6.5, "upper_mark_eV": -0.7}}, "states_at_the_fermi_level_per_eV_per_atom": 0.58, "mean_states_per_eV_per_atom_in_ranges_from_the_fermi_level": {"−1.5 to 0 eV": 0.68, "−0.3 to 0 eV": 0.6, "0 to 0.3 eV": 0.53, "0 to 1.5 eV": 0.52}, "shares_at_the_fermi_level_percent": {"Ir 5d": 31, "Ge 4p": 25, "La 5d": 17, "Zr 4d": 13, "La 4f": 4, "Ge 4s": 3, "the rest": 7}, "states_at_the_fermi_level_per_eV_per_atom_of_its_element": {"La 5d": 0.51, "La 4f": 0.11, "Zr 4d": 0.74, "Ir 5d": 0.61, "Ge 4s": 0.045, "Ge 4p": 0.36}}, "ground_state": {"method": "r²SCAN", "program": "our DFT code", "energy_above_hull_meV_per_atom": 82, "magnetic_order": "none"}, "notes_on_the_results": {"notes": ["Within 1.5 eV of the Fermi level the density of states, per eV and atom and averaged over about 0.1 eV, is highest (0.90) at −1.25 eV. Within 1.5 eV of the Fermi level it is lowest (0.25) at +0.85 eV."]}, "run_times": {"this_property": ["Our DFT code, r²SCAN single point with density of states (10 atoms, 256 k-points, 1,350-point k-mesh for the density of states): 24 s on 16 vCPUs (AMD EPYC)."]}}